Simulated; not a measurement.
{"formula": "Ti2GaAl6", "space_group": "C2/m", "property": "plasma frequency and Fermi velocity", "method": {"name": "r²SCAN", "program": "The DFT code and BoltzTraP2 26.3.1", "known_error": "In our tests on 28 metals, its plasma frequencies missed the measured ones by 13% in the median and were mostly too high, most of all in the magnets Fe and FeSn, at 1.7 and 2.6 times the measured."}, "notes": ["BoltzTraP2 interpolated the bands from 1171 irreducible k-points. The sums over the Fermi surface are at 300 K, without spin–orbit coupling. The plasma frequency is Drude's, unscreened. All electrons are taken to have one mean free path λ, which isn't calculated. Correlations that make electrons heavier are left out."], "structure": {"cell": {"a": 12.631, "b": 3.871, "c": 6.226, "beta": 110.47}, "sites": [["Ti", "4i", 0.4459, 0, 0.6863], ["Ga", "2a", 0, 0, 0], ["Al", "4i", 0.104, 0, 0.6564], ["Al", "4i", 0.2223, 0, 0.3491], ["Al", "4i", 0.3303, 0, 0.9976]], "relaxed_in": "r²SCAN", "starting_structure": "a calculated one from the Alexandria database"}, "values": {"plasma_frequency_eV": 3.7, "rms_fermi_velocity_1e5_m_per_s": 4.92, "resistivity_times_mean_free_path_1e-16_ohm_m2": 18.8, "lowest_plasma_frequency_eV": 2.64, "highest_plasma_frequency_eV": 4.6, "resistivity_times_mean_free_path_along_best_axis_1e-16_ohm_m2": 12.5, "resistivity_times_mean_free_path_along_worst_axis_1e-16_ohm_m2": 33.6}, "ground_state": {"method": "r²SCAN", "program": "dft", "energy_above_hull_meV_per_atom": 94, "magnetic_order": "none"}, "notes_on_the_results": {"notes": ["The plasma frequency is 4.60 eV at 8° from [10−1], 3.60 along b and 2.64 at 30° from the normal to the ab plane, with a root mean square of 3.70. On their own k-mesh, these sums have 0.34 states per eV and atom at the Fermi level.", "The resistivity times λ is 12.5 × 10⁻¹⁶ Ω m² at 8° from [10−1], 20.0 along b and 33.6 at 29° from the normal to the ab plane, with a harmonic mean of 18.8."]}, "run_times": {"this_property": ["r²SCAN single point with band energies, 5 runs (9 atoms, 360 k-points): from 7 s to 17 s (both of those: bands at 320 k-points) on 16 vCPUs (AMD EPYC), summing to 57 s.", "BoltzTraP2, band interpolation and Boltzmann transport, 3 runs (9 atoms): from 4 s (5 bands, 153 irreducible k-points) to 10 s (6 bands, 1,171 irreducible k-points) on 4 vCPUs (AMD EPYC), summing to 18 s.", "Together these used 16 vCPU-minutes."]}}